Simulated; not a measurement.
{"formula": "CrRhO4", "space_group": "I4_1md", "property": "magnetic ground state among collinear orders", "method": {"name": "r²SCAN+U (U = 1 eV on Cr)", "program": "dft", "known_error": "On oxides and halides with a U in our tests, it told rightly whether a magnet has a net moment or is an antiferromagnet in 158 of 184, missed measured ordered moments by 0.3 μB on average, and gave an order to 10 of 11 that really have none. Its competing phases and elements may have used any of our builds. Put on one zero, their energies agreed within 0.13 meV per atom in nine of ten, but about one magnetic run in fifty ended in another state."}, "notes": ["The moments are spins alone, and a site's is that within a sphere whose radius is about 0.4 of its atom's shortest bond. That holds only a third to three quarters of a 4d or 5d ion's spin.", "A label such as O1 counts that element's sites, in the structure's order.", "The polarisation is averaged over about 0.1 eV."], "caution": "Some of these results are doubtful; see the notes after them.", "values": {"magnetic_order": "ferrimagnetic", "kind_of_order_is_decided_in_this_method": true, "net_moment_μB_per_formula_unit": 1.0, "magnetisation_T": 0.19, "site_moments_μB": {"Cr": 1.97, "Rh": -0.5, "O1": -0.18, "O2": -0.19}, "spin_polarisation_at_fermi_level_percent": 99, "whole_band_gap_of_the_insulating_spin_eV": 1.96, "list_of_orders": [{"order": "parallel spins on Cr with Rh opposed", "energy_meV_per_magnetic_atom": 0}, {"order": "spins opposed in 1/4 of the Cr–Cr pairs at 3.50 Å (0.3 μB on Rh)", "energy_meV_per_magnetic_atom": 96}, {"order": "spins opposed in half of the Cr–Cr pairs at 3.50 Å (0.4 μB on Rh)", "energy_meV_per_magnetic_atom": 103}, {"order": "spins opposed in 3/4 of the Cr–Cr pairs at 3.50 Å (0.3 μB on Rh)", "energy_meV_per_magnetic_atom": 159}, {"order": "spins opposed in all of the Cr–Cr pairs at 3.50 Å (0.2 μB on Rh)", "energy_meV_per_magnetic_atom": 192}]}, "structure": {"cell": {"a": 6.315, "c": 6.009}, "sites": [["Cr", "4a", 0, 0, 0], ["Rh", "4a", 0, 0, 0.4958], ["O", "8b", 0, 0.1935, 0.7538], ["O", "8b", 0, 0.1976, 0.242]], "relaxed_in": "r²SCAN+U (U = 1 eV on Cr)", "starting_structure": "a calculated one from the Alexandria database"}, "ground_state": {"method": "r²SCAN+U", "program": "dft", "energy_above_hull_meV_per_atom": 1}, "notes_on_the_results": {"notes": ["By their coarse meshes of k-points, the list's energies can be several meV off.", "This is the lowest state found from 15 collinear starts. The list's distances and energies, per Cr, are from rougher runs with fewer k-points, on the structure relaxed from parallel spins. With the two compared states relaxed and with the full k-points, the best other state whose large spins aren't parallel lies 91 meV per Cr higher. The list leaves out the state without moments, which lies at +1498.", "The electrons with a U may settle in several states, and this is the lowest that a search found in this cell.", "It is a half-metal, with its gap in the minority spin.", "The crystal comes out as a metal with its U, which suits insulators: a U favours moments, and an order of charges or orbitals that would open a gap can be missed.", "The ground state leaves out spin–orbit coupling, which is strong on Rh, and can change or remove the moments, and with them the order and any gap."]}}